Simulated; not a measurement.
{"material": "amorphous In₆₄Ga₃₆ oxide", "nominal_atomic_percent": {"Ga": 14.4, "In": 25.6, "O": 60.0}, "how_its_cells_were_made": "The learned potential PET-MAD-S 1.6 cooled 6 melts of about 100 atoms (starting temperature 3200 to 3600 K) at 71 to 240 K/ps, with its pressure corrected to DFT's, to 45% of their starting temperature, and then to 300 K in a few ps. VASP, in r²SCAN+rVV10 without spin, then relaxed each glass's atoms and volume at 0 K. Springs kept the hot anions from pairing. So fast a quench leaves more disorder than a real glass has, and the composition may really crystallise or unmix.", "cell": "Number 2 of 6. One cell's values scatter about the glass's.", "atoms_in_the_cell": {"Ga": 15, "In": 25, "O": 60}, "structure": {"method": "A learned potential's quench, last relaxed in r²SCAN+rVV10 by our DFT code.", "cubic_cell_side_angstrom": 10.768, "positions_angstrom": {"Ga": [[6.3, 0.05, 6.03], [1.46, 6.03, 10.14], [9.39, 1.43, 4.3], [10.63, 6.65, 5.3], [5.08, 7.22, 2.82], [5.94, 7.9, 5.56], [6.99, 8.67, 8.39], [7.39, 2.68, 6.52], [1.57, 1.92, 3.32], [4.52, 3.91, 2.82], [3.69, 1.49, 0.77], [6.75, 6.89, 10.76], [10.39, 4.29, 3.22], [7.81, 4.05, 10.06], [5.8, 2.08, 9.04]], "In": [[10.68, 3.32, 6.51], [1.23, 0.49, 6.63], [9.13, 0.28, 1.36], [2.07, 6.4, 2.56], [0.75, 8.4, 8.43], [0.74, 9.52, 3.18], [6.53, 1.41, 3.2], [5.75, 5.47, 7.5], [3.95, 10.35, 8.42], [8.04, 8.31, 3.19], [8.99, 0.86, 8.88], [3.86, 7.85, 10.15], [4.54, 4.81, 10.6], [0.46, 3.2, 0.16], [7.6, 4.91, 4.22], [9.01, 6.25, 7.79], [3.78, 10.3, 3.24], [2.42, 5.84, 6.8], [3.18, 8.65, 5.72], [9.55, 6.28, 0.74], [3.72, 2.33, 5.58], [9.06, 9.37, 6.03], [6.22, 10.09, 0.48], [1.04, 10.73, 10.59], [2.67, 2.85, 8.53]], "O": [[6.94, 7.34, 7.04], [7.93, 7.48, 9.44], [6.59, 6.84, 3.9], [5.24, 6.43, 9.4], [10.1, 7.88, 6.96], [10.69, 9.6, 1.21], [9.95, 8.36, 4.15], [8.9, 5.97, 5.54], [3.3, 1.21, 7.31], [3.1, 6.25, 0.46], [3.3, 2.87, 3.65], [0.71, 5.8, 1.14], [8.04, 7.5, 1.29], [4.79, 3.62, 8.91], [0.79, 2.15, 7.94], [1.79, 4.29, 9.75], [4.67, 8.54, 4.08], [8.94, 5.19, 2.62], [4.21, 3.25, 1.11], [5.02, 0.77, 4.66], [8.92, 2.47, 7.46], [8.47, 1.79, 2.64], [7.59, 1.32, 5.16], [5.05, 0.51, 1.8], [2.73, 9.56, 10.06], [10.76, 10.32, 8.71], [5.05, 9.52, 6.66], [6.65, 5.06, 0.4], [2.23, 1.73, 10.38], [1.46, 2.16, 5.23], [3.3, 4.02, 6.79], [7.39, 10.1, 2.33], [2.22, 9.51, 7.37], [5.5, 9.15, 9.42], [0.0, 0.73, 3.21], [0.75, 3.22, 2.25], [2.37, 6.95, 8.67], [6.03, 1.59, 7.27], [9.52, 4.4, 10.54], [7.61, 4.83, 8.38], [8.04, 10.45, 10.38], [10.6, 6.86, 9.6], [10.08, 0.34, 5.76], [7.73, 10.17, 7.54], [0.3, 5.31, 6.92], [7.21, 9.28, 5.03], [2.43, 8.44, 2.55], [4.44, 6.76, 6.26], [5.4, 7.91, 1.09], [4.79, 0.88, 9.99], [10.19, 1.43, 10.66], [9.62, 3.27, 4.66], [2.45, 0.74, 2.07], [0.72, 5.56, 3.97], [1.66, 7.29, 5.54], [7.39, 2.29, 9.88], [4.05, 5.71, 2.95], [6.5, 4.18, 5.95], [6.22, 3.53, 3.28], [2.21, 10.23, 4.69]]}}, "density": {"method": "The volume that VASP's r²SCAN+rVV10 gave after the learned potential's quench.", "known_error": "It was 4% from the measured density (root mean square) in 45 oxide glasses and dense films.", "g_per_cm3": 6.49}, "thermal_conductivity": {"method": "Calculated by the harmonic theory of Allen and Feldman, in r²SCAN+rVV10 without spin, by our plane-wave PAW DFT code. That relaxed the cell's atoms again at its volume, to 0.003 eV/Å, and found its force constants by perturbation theory, at 500 eV and Γ. They were interpolated to 4×4×4 wavevectors, with the long-ranged forces of the Born charges. A mode's diffusivity sums its couplings to the others by the heat flux, and we gave that sum's delta function a Gaussian's standard deviation of 1 meV, which is four spacings of the lower half of the modes. The modes have Bose–Einstein statistics, and the structure is frozen at every temperature. Anharmonicity, the long free paths of sound waves, any electrons' heat and a film's interfaces are left out.", "known_error": "It usually reads low, and it failed its check on films. For about 55 bulk oxide glasses at room temperature, it gave a median 0.8 of the measured value, and 0.65 to 1.1 for eight in ten. About a quarter of those were measured as diffusivities, which we multiplied by our own heat capacities. For 19 oxide and nitride films the median was 0.8 too, but that range was 0.5 to 1.6, and it predicted the changes between one laboratory's films no better than assuming none. In–Zn and In–Ga–Zn oxides read 0.45 to 0.75, and no oxide of Hf or Zr could be checked. Other temperatures are nearly unchecked, and the cold values can be much lower still, as Si₃N₄'s was at 100 K.", "at_300_k_w_per_m_k": 0.821, "along_x_y_and_z_at_300_k_w_per_m_k": [0.866, 0.805, 0.793], "by_temperature_w_per_m_k": {"100 K": 0.451, "150 K": 0.599, "200 K": 0.702, "250 K": 0.772, "300 K": 0.821, "400 K": 0.881, "500 K": 0.913, "600 K": 0.932}}, "dielectric_response": {"method": "Perturbation theory in r²SCAN+rVV10 by our DFT code, on a shifted 2×2×2 mesh, with the ions' part from the harmonic modes at Γ. One soft mode can dominate that part in a cell.", "known_error": "These weren't themselves checked against measurements. In 356 oxide cells both constants were a median 2% above those of a method in VASP, whose static constant erred by about 25% against measured oxides. That one was 1.6 to 1.8 times too high for five of nine films with much La or Zr, and only 0.4 to 0.6 of the four highest measured constants, those of Nb₂O₅, SrTa₂O₆, LaLuO₃ and a bismuth borate.", "electronic_dielectric_constant": 4.29, "static_dielectric_constant": 17.1, "mean_born_charges_e": {"Ga": 3.01, "In": 3.28, "O": -2.12}}, "notes_on_the_results": {"remarks": ["1 of the 6 melts showed Bragg peaks at first, and ended amorphous only when cooled again, faster."]}, "run_times": ["r²SCAN+rVV10 relaxation, perturbation theory with a field and Allen–Feldman sums in our DFT code (100 atoms): 750 s on 16 vCPUs (AMD EPYC)."]}